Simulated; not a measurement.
{"material": "amorphous As₂₉S₇₁", "family": "selector and phase-change alloys", "design": {"base": "S", "second": "As", "second_percent": 29, "third": null, "third_percent": 0, "fourth": null, "fourth_percent": 0}, "nominal_atomic_percent": {"As": 29.0, "S": 71.0}, "method": "One cell of this glass, which learned potentials quenched from the melt and DFT then relaxed. One cell's values scatter about the glass's. The melts were cooled under a load, which was chosen to bring six trial glasses near their measured densities. So fast a quench leaves more disorder than a real glass has, and the composition may really crystallise or unmix. VASP then calculated the cells in r²SCAN+rVV10 at one k-point, without spin. A cell counts as relaxed if no force is over 0.15 eV/Å. A learned potential proposes how the ions follow a strain or a field, and directions in which it slides are pinned. That can leave one cell's modulus a fifth too high. The moduli are Voigt's averages, an upper bound. Neighbours are counted within 0.4 Å of the sum of their covalent radii but not across four-membered rings, and their means are over the atoms. The mean bond length averages each kind of bond's median. The formation energy is from the elements' crystals and molecules, whose runs had their own cutoff and k-meshes, with no correction. The electrons' responses are plain r²SCAN's. The spectrum is of independent electrons on a finer mesh, with the empty bands raised by HSE06's shift. Tauc's line is fitted where α is 100,000 to 400,000 per cm. The index is at 1550 nm, from that spectrum alone. The index leaves out the defects' absorption, below the Tauc gap or under 0.25 eV in r²SCAN. A nearly gapless cell's index can be a fifth from the others'.", "check_against_measurements": {"summary": "Against measurements on chalcogenide films and glasses, this method's mean error, and its root-mean-square error in a change, were: density 3% low and 4% (32 cases, and 1 with no value); Young's modulus 14% low and 20% (32 cases); index 7% high and 11% (18 cases); dielectric constant κ 4% high and 24% (8 cases, and 2 with no value); Tauc gap 22% low and 29% (27 cases). Over amorphous materials of all sorts, they were 1% high and 2% for 50 bond lengths, and 1% high and 13% for 53 coordination numbers. Between like materials the Tauc gap did no better than predicting no change. There were too few cases to judge dielectric constant κ. No formation energy or thermal conductivity was compared.", "properties": {"density": {"bar": "met", "least_change_taken_as_resolved": "10%"}, "Young's modulus": {"bar": "missed, with an error in a change of 20%, against a bar of 13% and 44% for predicting no change", "least_change_taken_as_resolved": "22%"}, "refractive index": {"bar": "missed, with an error in a change of 11%, against a bar of 3.5% and 22% for predicting no change", "least_change_taken_as_resolved": "13%"}, "mean bond length": {"bar": "missed, with an error in a change of 2.7% among films, against a bar of 2% and 22% for predicting no change", "least_change_taken_as_resolved": "4%"}, "mean coordination number": {"bar": "missed, with an error in a change of 13% (15% among films), against a bar of 10% and 69% for predicting no change", "least_change_taken_as_resolved": "17%"}}, "failed": {"Tauc gap, between like materials": "an error in a change of 29%, against a bar of 9% and 24% for predicting no change"}}, "atoms_in_the_cell": {"As": 28, "S": 69}, "density_g_per_cm3": 2.804, "mean_coordination": 2.268, "mean_bond_length_angstrom": 2.229, "formation_energy_ev_per_atom": -0.024, "refractive_index": 2.338, "tauc_gap_ev": 2.309, "electronic_dielectric_constant": 6.14, "hse06_gap_between_levels_at_gamma_ev": 1.132, "failures": ["It gave no ions' response. The learned potential, which proposes the ions' moves, kept sliding into other minima.", "It gave no elastic constants. The learned potential, which proposes the ions' moves, kept sliding into other minima."], "structure_from_the_learned_potential": {"cubic_cell_side_angstrom": 13.573, "positions_angstrom": {"As": [[12.268, 10.91, 3.882], [12.708, 9.599, 0.72], [7.95, 6.402, 1.6], [10.141, 12.559, 2.277], [5.773, 9.904, 11.545], [4.096, 5.279, 6.9], [2.946, 3.682, 0.926], [9.606, 0.848, 12.172], [5.122, 12.81, 3.513], [4.686, 2.009, 10.49], [10.828, 5.513, 6.86], [13.156, 2.003, 4.006], [1.571, 9.288, 12.355], [8.922, 3.274, 1.953], [7.599, 8.034, 7.815], [5.145, 6.426, 3.55], [1.826, 5.45, 9.679], [8.957, 0.193, 6.861], [2.02, 0.171, 9.954], [8.087, 2.375, 9.456], [0.717, 1.395, 12.923], [10.989, 3.778, 13.273], [11.89, 12.169, 7.568], [10.601, 9.328, 8.121], [2.69, 9.698, 2.444], [0.019, 4.953, 5.569], [8.933, 7.904, 10.983], [2.951, 10.186, 5.585]], "S": [[12.035, 6.622, 5.32], [10.956, 2.324, 1.469], [6.792, 11.383, 3.032], [5.978, 11.043, 8.131], [0.634, 12.595, 6.676], [2.749, 2.168, 2.696], [4.057, 11.068, 1.081], [5.962, 10.468, 1.317], [12.195, 10.084, 6.663], [11.497, 5.422, 10.173], [0.98, 10.937, 0.249], [5.717, 1.033, 2.125], [13.568, 12.798, 10.349], [6.458, 13.489, 12.756], [1.273, 2.078, 10.791], [0.441, 10.93, 9.567], [2.748, 7.473, 9.07], [0.633, 1.004, 7.182], [9.045, 8.312, 0.952], [12.122, 6.453, 8.515], [3.281, 5.076, 11.442], [7.071, 6.869, 11.743], [10.149, 7.658, 12.95], [9.687, 11.283, 8.454], [8.028, 0.35, 4.791], [13.398, 9.507, 10.884], [0.848, 3.535, 0.116], [7.069, 7.579, 3.319], [4.166, 6.751, 1.505], [9.601, 5.296, 2.738], [2.713, 4.03, 8.181], [8.718, 3.866, 13.321], [6.039, 1.601, 8.759], [6.061, 0.026, 5.384], [12.954, 8.958, 2.844], [10.995, 13.564, 5.947], [11.278, 2.281, 11.598], [13.431, 4.156, 3.439], [1.884, 8.149, 5.898], [7.882, 10.211, 11.205], [5.91, 9.371, 6.967], [4.373, 3.337, 5.644], [3.172, 12.943, 11.796], [12.404, 12.407, 2.12], [8.96, 0.356, 10.076], [7.116, 6.211, 6.581], [5.594, 7.779, 10.678], [6.071, 5.201, 8.038], [9.304, 8.481, 6.423], [2.859, 0.659, 13.368], [1.846, 11.249, 3.895], [1.053, 1.089, 2.45], [0.349, 7.784, 13.499], [7.263, 0.396, 0.999], [8.951, 2.461, 7.38], [10.849, 12.518, 12.522], [1.295, 2.037, 5.558], [12.072, 3.622, 6.586], [9.484, 5.53, 10.268], [5.009, 4.311, 10.736], [4.679, 10.852, 9.686], [10.017, 10.733, 3.581], [9.619, 11.551, 0.249], [6.107, 1.929, 12.247], [1.308, 8.289, 7.846], [5.793, 4.31, 2.897], [2.476, 5.667, 1.997], [6.191, 3.565, 4.775], [4.309, 9.3, 4.027]]}}, "structure_relaxed_by_dft": {"cubic_cell_side_angstrom": 13.667, "positions_angstrom": {"As": [[12.303, 11.029, 3.817], [12.765, 9.733, 0.717], [8.092, 6.497, 1.631], [10.161, 12.703, 2.263], [5.496, 9.999, 11.618], [4.278, 5.207, 6.94], [2.95, 3.776, 0.998], [9.712, 0.773, 12.209], [5.191, 12.882, 3.557], [4.808, 1.927, 10.523], [10.749, 5.655, 6.75], [13.227, 2.1, 4.024], [1.586, 9.429, 12.499], [9.046, 3.299, 1.949], [7.709, 8.129, 7.81], [5.197, 6.418, 3.506], [1.995, 5.395, 9.715], [9.088, 0.089, 6.789], [2.038, 0.248, 10.051], [8.207, 2.118, 9.524], [0.747, 1.454, 13.039], [11.035, 3.788, 13.261], [12.124, 12.301, 7.402], [10.984, 9.136, 7.976], [2.716, 9.754, 2.467], [13.664, 5.056, 5.623], [8.567, 8.234, 11.234], [2.938, 10.094, 5.633]], "S": [[12.114, 6.79, 5.397], [11.075, 2.368, 1.396], [6.841, 11.454, 3.06], [6.19, 11.12, 8.271], [0.576, 12.831, 6.717], [2.756, 2.286, 2.814], [4.07, 11.2, 1.192], [5.953, 10.512, 1.377], [12.368, 10.203, 6.48], [11.136, 5.782, 10.311], [0.985, 11.047, 0.343], [5.747, 0.985, 2.132], [13.661, 12.931, 10.273], [6.489, 13.501, 12.848], [1.278, 2.145, 10.876], [0.529, 11.043, 9.59], [2.813, 7.445, 9.06], [0.49, 1.154, 7.285], [9.141, 8.454, 1.08], [11.911, 6.629, 8.664], [3.48, 5.005, 11.484], [6.814, 7.111, 12.16], [10.043, 7.983, 12.984], [10.243, 10.425, 9.43], [8.11, 0.412, 4.78], [13.552, 9.703, 10.976], [0.852, 3.578, 0.186], [7.119, 7.594, 3.356], [4.213, 6.81, 1.464], [9.762, 5.362, 2.689], [2.898, 3.959, 8.24], [8.755, 3.862, 13.419], [6.148, 1.437, 8.784], [6.174, 0.015, 5.417], [12.992, 9.059, 2.849], [11.121, 13.586, 5.797], [11.327, 2.29, 11.596], [13.412, 4.285, 3.498], [1.865, 8.048, 5.913], [7.698, 10.36, 11.548], [6.071, 9.513, 7.002], [4.559, 3.255, 5.709], [3.013, 13.001, 11.977], [12.428, 12.566, 2.082], [9.127, 0.118, 10.115], [7.198, 6.298, 6.565], [5.51, 7.869, 10.79], [6.288, 5.184, 8.036], [9.401, 8.642, 6.389], [2.889, 0.752, 13.431], [1.834, 11.231, 3.983], [1.088, 1.177, 2.548], [0.266, 7.919, 13.539], [7.28, 0.333, 0.997], [9.134, 2.274, 7.467], [10.985, 12.589, 12.644], [1.196, 2.199, 5.687], [12.063, 3.822, 6.701], [9.238, 5.356, 10.133], [5.176, 4.232, 10.736], [4.723, 10.995, 9.666], [10.048, 10.877, 3.591], [9.679, 11.671, 0.238], [6.272, 1.834, 12.234], [1.29, 8.171, 7.867], [5.874, 4.312, 2.867], [2.487, 5.809, 1.959], [6.316, 3.591, 4.757], [4.334, 9.306, 4.061]]}}, "run_times": ["melt and quench on a learned NEP in LAMMPS, and an anneal on PET-MAD-S 1.6, 6 runs (97 to 103 atoms): 1,153 to 1,318 s each on 4 vCPUs (AMD EPYC).", "r²SCAN+rVV10 relaxation in VASP, 6 runs (97 to 103 atoms): 674 to 6,137 s each on 16 vCPUs (AMD EPYC, Intel Xeon).", "r²SCAN response to a field in VASP, 3 runs (97 to 103 atoms): 1,452 to 2,047 s each on 16 vCPUs (AMD EPYC).", "r²SCAN+rVV10 force constants in VASP, 2 runs (97 to 103 atoms): 491 to 764 s each on 16 vCPUs (AMD EPYC).", "r²SCAN+rVV10 elastic constants in VASP, 5 runs (97 to 103 atoms): 737 to 6,414 s each on 16 vCPUs (AMD EPYC, Intel Xeon).", "HSE06 levels in VASP, 4 runs (97 to 103 atoms): 135 to 244 s each on 16 vCPUs (AMD EPYC).", "r²SCAN optical spectrum in VASP, 4 runs (97 to 103 atoms): 376 to 727 s each on 16 vCPUs (AMD EPYC, Intel Xeon).", "r²SCAN response to a field in VASP, with no result: 79 s on 16 vCPUs (AMD EPYC).", "r²SCAN+rVV10 force constants in VASP, with no result: 205 s on 16 vCPUs (AMD EPYC).", "r²SCAN+rVV10 elastic constants in VASP, with no result: 618 s on 16 vCPUs (AMD EPYC)."]}